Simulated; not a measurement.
{"formula": "Rb2ZnCo3F12", "space_group": "P-1", "property": "refractive index and optical absorption", "method": {"name": "r²SCAN+U by independent particles, moved to HSE06's gap, without excitons, local fields, phonons or spin–orbit coupling", "program": "dft", "known_error": "We have no test on magnets, and in our tests on 54 other crystals with direct gaps over 1.2 eV, it missed the refractive index measured below the gap by 3% on average."}, "notes": ["The onsets share the error of HSE06's gap. In our tests on 44 magnetic insulators of 3d metals, HSE06 missed the measured gap, mostly an edge of absorption, by 0.7 eV on average, and was usually too wide.", "Coordinates of k are in the reciprocal axes of the conventional cell.", "The remaining notes are on the crystal's structure and ground state.", "The crystal's structure is within 0.1 Å of space group C2/m.", "In our tests on five chlorides and bromides, the gap in r²SCAN with a U was up to 1.5 eV too narrow. We have tested no fluoride, whose gap may be several eV too narrow.", "r²SCAN+U can choose the wrong magnetic order, or give one to a crystal that really has none.", "With a U, an order of the d orbitals can distort a crystal far more than it really does."], "caution": "Some of these results are doubtful; see the notes after them.", "values": {"refractive_index_at_long_wavelengths": 1.6, "electronic_permittivity": 2.55, "refractive_index_at_589_nm": 1.61, "refractive_index_at_589_nm_by_polarisation": {"at 56° from b": 1.5, "at 33° from a": 1.59, "at 7° from c": 1.72}, "birefringence_at_long_wavelengths": 0.09, "birefringence_at_589_nm": 0.221, "abbe_number": null, "onset_of_direct_absorption_at_1_per_μm_eV": 1.59, "onset_above_band_gap_eV": 0.02, "onset_of_direct_absorption_at_10_per_μm_eV": 2.75, "direct_absorption_at_589_nm_per_μm": 0, "efficiency_of_an_ideal_solar_cell_0.5_μm_thick_by_direct_absorption_percent": 18.3}, "structure": {"cell": {"a": 7.214, "b": 7.246, "c": 7.255, "alpha": 90.07, "beta": 119.75, "gamma": 119.45}, "sites": [["Rb", "2i", 0.2508, 0.3652, 0.6322], ["Zn", "1a", 0, 0, 0], ["Co", "1c", 0, 0.5, 0], ["Co", "1d", 0.5, 0, 0], ["Co", "1f", 0.5, 0, 0.5], ["F", "2i", 0.1455, 0.3355, 0.0781], ["F", "2i", 0.2378, 0.669, 0.9201], ["F", "2i", 0.2447, 0.6861, 0.3144], ["F", "2i", 0.2476, 0.0781, 0.9215], ["F", "2i", 0.2673, 0.0839, 0.3307], ["F", "2i", 0.3588, 0.9347, 0.6681]], "relaxed_in": "r²SCAN+U (U = 2.3 eV on Co)", "starting_structure": "a calculated one from the Alexandria database"}, "ground_state": {"method": "r²SCAN+U", "program": "dft", "energy_above_hull_meV_per_atom": 17, "magnetic_order": "ferrimagnetic", "kind_of_order_is_decided_in_this_method": false}, "notes_on_the_results": {"notes": ["Every transition is moved up by 0.95 eV, which makes the least direct gap 1.59 eV, as in HSE06. That is also its band gap, to within 0.02 eV.", "The transition across r²SCAN+U's least direct gap, at the zone-boundary point k = (0, 0.5, 0), is weak: its Kane energy 2|p|²/m is 0.02 eV, as a mean over polarisations. No transition at that point up to 3.0 eV higher has a mean Kane energy of 1 eV.", "Some polarisation reaches 1 per μm at 1.59 eV, and each has done so by 2.39 eV. But they don't all reach it at once until 2.75 eV.", "Up to 9 eV, the mean ε₂, smoothed by 0.1 eV, has 6 peaks, of which the lowest in energy and the most prominent are 0.70 at 1.7 eV, 1.2 at 2.8 eV, 0.89 at 4.0 eV and 1.2 at 6.2 eV.", "The mean index rises by 0.2069 from 656 to 486 nm, for an Abbe number of 2.9, which doesn't count, since the crystal absorbs at or near those wavelengths.", "Sunlight (AM1.5G) offers 26.5 mA/cm² above the band gap of 1.57 eV, of which a film 500 nm thick on a mirror, with no reflection at its front, absorbs 15.8. With only the radiative loss of a perfect absorber with that gap, a film's efficiency would be 18.3%. That is as uncertain as the absorption near the edge.", "The shift exceeds the gap that it corrects, so the strength of the absorption near the edge is uncertain. Where that absorption is strong, the index is uncertain too, even at long wavelengths. In a magnet one shift for all transitions is crude, and those within an ion's own shell, which colour many such crystals, are missing.", "The remaining notes are on the crystal's structure and ground state.", "The crystal's relaxation began in space group R-3m with 18 atoms in the primitive cell, and didn't keep that symmetry.", "The magnetic order is undecided, since most of the net moment is that of Co spins, alone or in chains or layers, on which the other spins' couplings largely cancel, and no order was obtained that differs only in that these alternate."]}, "run_times": {"this_property": ["HSE06 single point with band energies (18 atoms, 3×3×3 k-mesh, bands at 8 k-points, spin-polarised): 2.3 min on 16 vCPUs (Intel Xeon).", "r²SCAN+U single point with independent-particle optics (18 atoms, 144 k-points, 156 bands, k·p interpolation between the k-points, spin-polarised): 2.2 min on 16 vCPUs (Intel Xeon).", "r²SCAN+U single point with independent-particle optics (18 atoms, 144 k-points, 1 k-point for the optics, 39 empty bands, spin-polarised): 12 min on 16 vCPUs (Intel Xeon).", "Together these used 4.5 vCPU-hours."]}}